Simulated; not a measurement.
{"formula": "CeAu2Al2", "space_group": "P4/nmm", "property": "relaxed structure and formation energy", "method": {"name": "r²SCAN", "program": "our DFT code", "known_error": "On alloys and other crystals with few anions or none in our tests, it missed measured formation enthalpies by 0.05 eV per atom and volumes by 1.5% on average."}, "notes": ["A learned potential took the relaxation's first steps, and DFT finished it. No distortion of lower symmetry was looked for, except any that an order of spins or orbitals brings, so the crystal may be unstable against one.", "The values with spin–orbit coupling rest on a further run, with no atom moved and the spins started along c. All the others leave it out. In our tests on six compounds, our DFT code and VASP differed by 0.01 eV per atom on average in the coupling's effect on the formation energy.", "The hull is built from a list of measured and predicted phases of these elements, in the same method. Most of those were relaxed by a learned potential and then loosely by DFT, which in a few left the potential's cell as it was.", "In our tests the cohesive energies of 22 transition metals missed by 0.4 eV per atom on average, and a compound carries its elements' errors in proportion.", "The states at the Fermi level are averaged over about 0.1 eV.", "A label such as Au1 counts that element's sites, in the structure's order.", "The formation energy is relative to fcc Ce, fcc Au and fcc Al.", "Our list of phases has no other structure of this formula, so none was compared.", "r²SCAN leaves the 4f electron of trivalent Ce at the Fermi level, which can make an insulator a metal. A partly filled 4f shell has several states in r²SCAN, and a calculation can end in one that is up to 0.1 eV per atom above the lowest.", "r²SCAN can give a metal moments that are too large, or that the real one lacks, and can choose the wrong order.", "The moment on Ce is the spin alone, without the orbital moment, which opposes the spin and is usually larger."], "values": {"formation_energy_eV_per_atom": -0.789, "energy_above_hull_meV_per_atom": 0, "cohesive_energy_eV_per_atom": 4.39, "band_gap_eV": 0.0, "states_at_fermi_level_per_eV_per_atom": 0.55, "unenhanced_sommerfeld_coefficient_mJ_per_K2_per_mol_of_atoms": 1.29, "density_g_per_cm3": 9.57, "volume_Å3_per_atom": 20.4, "magnetic_order": "antiferromagnetic", "kind_of_order_is_decided_in_this_method": true, "net_moment_μB_per_formula_unit": 0.0, "formation_energy_with_spin_orbit_eV_per_atom": -0.822, "band_gap_with_spin_orbit_eV": 0.0, "states_at_fermi_level_with_spin_orbit_per_eV_per_atom": 0.56, "dimensions_of_bonding": 3, "is_polar": false, "nearest_neighbours_Å": {"Au–Al": 2.51, "Ce–Au": 3.37}, "neighbours": {"Ce": "8 Au (4 at 3.37 and 4 at 3.42 Å) and 8 Al (4 at 3.37 and 4 at 3.41 Å)", "Au1": "4 Al at 2.59 Å, 4 Au at 3.13 Å and 4 Ce at 3.42 Å [distorted cuboctahedron]", "Au2": "5 Al (1 at 2.51 and 4 at 2.59 Å) and 4 Ce at 3.37 Å", "Al1": "4 Au at 2.59 Å, 4 Al at 3.13 Å and 4 Ce at 3.41 Å", "Al2": "5 Au (1 at 2.51 and 4 at 2.59 Å) and 4 Ce at 3.37 Å"}, "lowest_mixture_of_other_formulas": [{"formula": "Ce2Au3Al5", "space_group": "Ibam", "share_of_atoms": 0.571, "formation_energy_eV_per_atom": -0.737, "structure_is_from": "OQMD"}, {"formula": "Ce2Au6Al3", "space_group": "R-3c", "share_of_atoms": 0.377, "formation_energy_eV_per_atom": -0.745, "structure_is_by_analogy": true}, {"formula": "Ce3Au4Al2", "space_group": "C2/m", "share_of_atoms": 0.051, "formation_energy_eV_per_atom": -0.805, "structure_is_from": "OQMD"}], "energy_above_that_mixture_meV_per_atom": -45}, "structure": {"origin_choice": 2, "cell": {"a": 4.429, "c": 10.401}, "sites": [["Ce", "2c", 0.25, 0.25, 0.2502], ["Au", "2a", 0.75, 0.25, 0], ["Au", "2c", 0.25, 0.25, 0.6295], ["Al", "2b", 0.75, 0.25, 0.5], ["Al", "2c", 0.25, 0.25, 0.8708]], "relaxed_in": "r²SCAN", "before_relaxation": {"source": "a calculated one from the Materials Project", "space_group": "P4/nmm", "origin_choice": 2, "cell": {"a": 4.425, "c": 10.403}, "sites": [["Ce", "2c", 0.25, 0.25, 0.25], ["Au", "2a", 0.75, 0.25, 0], ["Au", "2c", 0.25, 0.25, 0.6296], ["Al", "2b", 0.75, 0.25, 0.5], ["Al", "2c", 0.25, 0.25, 0.8708]]}}, "notes_on_the_results": {"notes": ["The relaxed crystal is itself among the listed phases, one from the Materials Project, and the Materials Project or the COD lists a sample in its space group."]}, "run_times": {"relaxation_and_ground_state": ["Our DFT code, r²SCAN single point, 4 runs (10 atoms): from 30 s (64 k-points, spin-polarised) to 83 s (256 k-points, spin-polarised, light settings) on 4 vCPUs, summing to 3.9 min.", "Our DFT code, r²SCAN single point, 6 runs (spin-polarised): from 27 s to 73 s (both of those: 20 atoms, 128 k-points, light settings) on 16 vCPUs (AMD EPYC), summing to 4.8 min.", "Our DFT code, r²SCAN relaxation (10 atoms, 196 k-points, spin-polarised, 6 steps): 56 s on 16 vCPUs (AMD EPYC).", "Our DFT code, r²SCAN single point with band energies (20 atoms, 216 k-points, bands at 107 k-points, spin-polarised): 86 s on 16 vCPUs (AMD EPYC).", "Our DFT code, r²SCAN single point with density of states (20 atoms, 75 k-points, 600-point k-mesh for the density of states, spin-polarised): 49 s on 16 vCPUs (AMD EPYC).", "Our DFT code, r²SCAN+SOC single point with density of states (20 atoms, 75 k-points, 600-point k-mesh for the density of states): 21 min on 16 vCPUs (AMD EPYC).", "Together these used 8.0 vCPU-hours."]}}